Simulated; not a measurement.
{"formula": "La3CuAg", "space_group": "Cmcm", "property": "relaxed structure and formation energy", "method": {"name": "r²SCAN", "program": "dft", "known_error": "On alloys and other crystals with few anions or none in our tests, it missed measured formation enthalpies by 0.05 eV per atom and volumes by 1.5% on average. Its competing phases and elements may have used any of our builds. Put on one zero, their energies agreed within 0.13 meV per atom in nine of ten, but about one magnetic run in fifty ended in another state."}, "notes": ["A learned potential took the relaxation's first steps, and DFT finished it. No distortion of lower symmetry was looked for, except any that an order of spins or orbitals brings, so the crystal may be unstable against one.", "The hull is built from a list of measured and predicted phases of these elements, in the same method. Most of those were relaxed by a learned potential and then loosely by DFT, which in a few left the potential's cell as it was.", "In our tests the cohesive energies of 22 transition metals missed by 0.4 eV per atom on average, and a compound carries its elements' errors in proportion.", "The states at the Fermi level are averaged over about 0.1 eV.", "A label such as La1 counts that element's sites, in the structure's order.", "The formation energy is relative to double hcp La, fcc Cu and fcc Ag.", "Our list of phases has no other structure of this formula, so none was compared.", "r²SCAN can give a metal moments that are too large, or that the real one lacks, and can choose the wrong order."], "values": {"formation_energy_eV_per_atom": -0.135, "energy_above_hull_meV_per_atom": 41, "cohesive_energy_eV_per_atom": 3.85, "band_gap_eV": 0.0, "states_at_fermi_level_per_eV_per_atom": 0.89, "unenhanced_sommerfeld_coefficient_mJ_per_K2_per_mol_of_atoms": 2.1, "density_g_per_cm3": 6.81, "volume_Å3_per_atom": 28.69, "magnetic_order": "antiferromagnetic", "kind_of_order_is_decided_in_this_method": true, "net_moment_μB_per_formula_unit": 0.0, "dimensions_of_bonding": 3, "is_polar": false, "nearest_neighbours_Å": {"La–Cu": 3.18, "La–Ag": 3.2}, "neighbours": {"La1": "2 Cu at 3.19 Å, 2 Ag at 3.22 Å and 9 La at 3.64 to 3.86 Å", "La2": "4 Ag (2 at 3.25 and 2 at 3.26 Å), 4 Cu (2 at 3.27 and 2 at 3.28 Å) and 6 La (2 at 3.64 and 4 at 3.78 Å)", "La3": "2 Cu at 3.18 Å, 2 Ag at 3.20 Å and 9 La at 3.64 to 3.88 Å", "Cu": "8 La at 3.18 to 3.28 Å", "Ag": "8 La at 3.20 to 3.26 Å [cube]"}, "shortest_distances_of_other_pairs_Å": {"Cu–Ag": 3.76}, "lowest_mixture_of_other_formulas": [{"formula": "La2Cu", "space_group": "Pnma", "share_of_atoms": 0.6, "formation_energy_eV_per_atom": -0.115, "structure_is_by_analogy": true}, {"formula": "LaAg", "space_group": "Pnma", "share_of_atoms": 0.4, "formation_energy_eV_per_atom": -0.268, "structure_is_by_analogy": true}], "energy_above_that_mixture_meV_per_atom": 41}, "structure": {"cell": {"a": 5.339, "b": 20.126, "c": 5.34}, "sites": [["La", "4c", 0, 0.0685, 0.25], ["La", "4c", 0, 0.2493, 0.25], ["La", "4c", 0, 0.4301, 0.25], ["Cu", "4c", 0, 0.8443, 0.25], ["Ag", "4c", 0, 0.6576, 0.25]], "relaxed_in": "r²SCAN", "before_relaxation": {"source": "a calculated one from the Alexandria database", "space_group": "Cmcm", "cell": {"a": 5.326, "b": 20.029, "c": 5.343}, "sites": [["La", "4c", 0, 0.066, 0.25], ["La", "4c", 0, 0.2499, 0.25], ["La", "4c", 0, 0.4333, 0.25], ["Cu", "4c", 0, 0.8442, 0.25], ["Ag", "4c", 0, 0.657, 0.25]]}}, "run_times": {"relaxation_and_ground_state": ["The learned potential PET-MAD, first guess at the structure, which DFT may not use (10 atoms): 16 s on 4 vCPUs (AMD EPYC).", "r²SCAN single point, 9 runs (10 atoms): from 20 s (160 k-points, light settings) to 3.2 min (160 k-points, spin-polarised, light settings) on 4 vCPUs (Intel Xeon), summing to 15 min.", "r²SCAN single point, 17 runs (spin-polarised): from 19 s (10 atoms, 192 k-points, light settings) to 3.5 min (20 atoms, 96 k-points, light settings) on 16 vCPUs (Intel Xeon), summing to 27 min.", "r²SCAN relaxation (10 atoms, 128 k-points, spin-polarised, 5 steps): 26 s on 16 vCPUs (Intel Xeon).", "r²SCAN single point with band energies (20 atoms, 160 k-points, bands at 114 k-points, spin-polarised): 2.3 min on 16 vCPUs (Intel Xeon).", "Together these used 8.9 vCPU-hours."]}}